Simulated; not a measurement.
{"formula": "V2C", "space_group": "Pbcn", "property": "surface energy and work function", "of": {"face": "(0 0 1)", "termination": "V, with C at 0.87 Å beneath it as cut"}, "method": {"name": "r²SCAN on a slab", "program": "dft", "known_error": "In our r²SCAN tests, work functions were 0.2 eV too low on average and up to 0.7 (37 faces of 16 crystals), and five elements' mean surface energies within 21% of measurement; compounds' are untested."}, "notes": ["The surface stress is rough: in our test on one face of a metal, it went from 0.8 to 1.9 N/m with the mesh and the thickness.", "The cut breaks 61.8 V–V (2.68 to 2.93 Å) and 15.5 V–C (2.00 Å) bonds per nm², for the two new faces together.", "The slab is bare and stoichiometric. A learned potential (PET-OMat) chose its cut and starting positions, from which r²SCAN relaxed it. A reconstruction may have been missed, and no other thickness was tried.", "The remaining notes are on the crystal's structure and ground state.", "A real form can lie above another if it is made at high pressure or temperature. DFT can also misrank two forms, as r²SCAN puts rutile above anatase, and hcp Co above bcc."], "caution": "The crystal's structure or ground state is in some doubt; see the notes after the results.", "structure": {"cell": {"a": 4.511, "b": 5.738, "c": 5.002}, "sites": [["V", "8d", 0.2427, 0.1169, 0.0758], ["C", "4c", 0, 0.3746, 0.25]], "relaxed_in": "r²SCAN", "starting_structure": "a measured one from the Crystallography Open Database", "slab": {"atoms": 36, "thickness_A": 15.0, "surface_cell": {"a": 4.51, "b": 5.74, "gamma": 90.0}}}, "values": {"surface_energy_J_per_m2": 3.34, "work_function_eV": 3.33, "tensile_surface_stress_averaged_over_directions_N_per_m": 3.2, "outer_atoms_move_out_from_slab_middle_A": {"V": -0.4}}, "ground_state": {"method": "r²SCAN", "program": "dft", "energy_above_hull_meV_per_atom": 9, "magnetic_order": "none"}, "notes_on_the_results": {"notes": ["The remaining notes are on the crystal's structure and ground state.", "The crystal lies 9 meV per atom above another structure of this formula, one built by analogy with a form of Nb₂C, in space group Pnma."]}, "run_times": {"this_property": ["The learned potential PET-OMat, first guess at the structure, which DFT may not use (12 atoms): 10 s on 4 vCPUs (AMD EPYC).", "The learned potential PET-OMat, screening and relaxations of candidate slabs, 3 runs (at most 112 atoms): from 56 s (1 face) to 4.4 min (14 faces) on 16 vCPUs, summing to 6.3 min.", "r²SCAN relaxation in a fixed cell, 4 runs (cell with vacuum): from 27 s (24 atoms, 64 k-points, 6 steps) to 76 s (48 atoms, 30 k-points, 6 steps) on 16 vCPUs (AMD EPYC), summing to 2.9 min.", "r²SCAN single point, 7 runs: from 11 s (12 atoms, 1,584 k-points) to 65 s (48 atoms, 72 k-points, cell with vacuum) on 16 vCPUs, summing to 4.1 min.", "Together these used 3.5 vCPU-hours.", "These runs were for 4 cuts of its faces together."]}}